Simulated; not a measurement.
{"formula": "Co8In", "space_group": "I4/mmm", "property": "electric field gradients and quadrupole couplings", "method": {"name": "r²SCAN", "program": "dft", "known_error": "In our tests on 74 crystals, none a known magnet or with a U, 83 quadrupole couplings lay typically 10% from the measured ones, but small ones can be far off, and in four salts with nearly degenerate d orbitals Fe's Mössbauer splittings were mostly 1.6 to 3 times too large."}, "notes": ["The gradients are for atoms at rest. Vzz is the tensor's principal value of largest size. A coupling is the size of eQVzz/h, for the isotope's tabulated quadrupole moment Q (Stone, IAEA, INDC(NDS)-0833, 2021). A site's number counts its element's sites in the structure's order.", "Spin–orbit coupling is left out, which can move the gradients at and beside In. In our tests it moved some heavy elements' by next to nothing, and Bi's in Bi₂Se₃ by over half.", "The gradients are those of the magnetic state, whose order, uneven filling of the orbitals or slight distortion can give a site a gradient or an asymmetry that the structure's symmetry forbids. Where it makes a site's atoms differ, the largest is given. An NQR line leaves out the hyperfine field of that order, which would split it.", "The remaining notes are on the crystal's structure and ground state.", "r²SCAN puts the magnetic metals Cr, Fe and Co too low in energy beside many of their compounds, so one that has been made can seem unstable, most of all where that element is among its competing phases.", "r²SCAN can give a metal moments that are too large, or that the real one lacks, and can choose the wrong order."], "caution": "Some of these results are doubtful; see the notes after them.", "values": {"sites": {"Co1": {"Vzz_1e21_V_per_m2": 1.23, "asymmetry": 0.68, "isotope": "59Co", "quadrupole_coupling_size_MHz": 12.5, "highest_NQR_line_MHz": 2.54}, "Co2": {"Vzz_1e21_V_per_m2": -1.64, "asymmetry": 0.78, "isotope": "59Co", "quadrupole_coupling_size_MHz": 16.6, "highest_NQR_line_MHz": 3.33}, "In": {"Vzz_1e21_V_per_m2": 0.51, "asymmetry": 0.0, "Vzz_axis": "along c", "isotope": "115In", "quadrupole_coupling_size_MHz": 9.52, "highest_NQR_line_MHz": 1.59}}}, "structure": {"cell": {"a": 7.682, "c": 3.601}, "sites": [["Co", "8h", 0.3201, 0.3201, 0], ["Co", "8i", 0.3447, 0, 0], ["In", "2a", 0, 0, 0]], "relaxed_in": "r²SCAN", "starting_structure": "a calculated one from the Alexandria database"}, "ground_state": {"method": "r²SCAN", "program": "dft", "energy_above_hull_meV_per_atom": 99, "magnetic_order": "ferromagnetic"}, "notes_on_the_results": {"notes": ["By Löwdin's projections, In's p orbital along the axis of Vzz holds 0.94 electrons, and the two across it 0.99 each on average. These counts move charge from anions to cations, so they compare only between sites with like neighbours, and to about 0.03 electron. In our tests an imbalance of under 0.2 electron followed the gradient poorly.", "At Co1 and Co2, a coarser mesh of k-points may change the gradient by up to a quarter, or by 0.04 × 10²¹ V/m² where it is small."]}, "run_times": {"this_property": ["r²SCAN single point with electric field gradients, 2 runs (9 atoms, spin-polarised): 51 s (2,187 k-points) and 1.8 min (3,993 k-points) on 16 vCPUs (Intel Xeon).", "r²SCAN single point (9 atoms, 1,029 k-points, spin-polarised): 55 s on 16 vCPUs (Intel Xeon).", "Together these used 57 vCPU-minutes."]}}